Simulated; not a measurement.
{"step": "Co(tmeda)Cl2* → Co(CH3N(CH2)CH2CH2N(CH3)CH3)Cl2* + H*", "abbreviations": {"tmeda": "tetramethylethylenediamine, C6H16N2"}, "face": "CoSi₂(111)", "about": "Part of a network of reactions for the thermal atomic layer deposition of CoSi2 on itself. The slab was cut from the crystal at rev-vdW-DF2's lattice (a = 5.349 Å), and is 10.7 Å thick, with its lowest 50% of atoms held and Si outermost. In rev-vdW-DF2 it had the lowest surface energy of 18 endings of 9 low-index faces that aren't polar, each in its smallest cell, at chemical potentials midway between those of the film's equilibria with its two neighbouring solids. In rev-vdW-DF2's tests of this slab with Cl, CO and an adatom, a finer k-mesh than the energies' moved an energy of adsorption by up to 0.02 eV (1.6%), a wider cell (where the site was the same) by 0.01 eV (1.2%), and more held layers by 0.09 eV (7.5%), where the percentages are of those energies' mean size.", "method": "Plane-wave PAW DFT in our DFT code. rev-vdW-DF2 made the structures and vibrations, from starts that learned potentials proposed, and r²SCAN+rVV10, optB88-vdW and RPBE are single points on those structures. optB88-vdW is close kin to rev-vdW-DF2, so their agreement shows little, and RPBE has no dispersion, so it binds large fragments too weakly. A star marks what is adsorbed. Each fragment is alone in its cell on a clean face, where a film that grows is crowded and rough. Energies are electronic, with no zero-point energy unless they say so. The slab is Co48Si96, with its lowest 72 atoms held, in a cell of 1.49 nm² by 30 Å, with a dipole correction. Its k-mesh is 2×2 shifted for structures and 3×3 shifted for energies, which are extrapolated from a Gaussian smearing of 0.2 eV. Each energy had a search for lower electronic states. rev-vdW-DF2's also tested for a magnet, and the other methods have spin only where it found one. Wavenumbers are with the slab held still, so by the reduced mass the stretch of a bond to one of its atoms is too low, by up to about half where that atom is much the lighter. Reactants and products are each at their lowest found, and apart, from runs that aren't among those timed here. For a metal complex that any cycle doses, a whole silane, H2, O2, O3 and N2O, that is only among the forms in which it lands from the gas. Free molecules and solids were relaxed in rev-vdW-DF2 too, in cells and meshes of their own, and each method has one cutoff for them and the slab. Atoms count as bonded within 1.22 times the sum of their covalent radii plus 0.1 Å, and hollows of different stacking aren't told apart.", "search": "The learned potential PET-MAD began 18 scans and 40 guesses with the bonds half made, and refined the lowest, which it also tried at 24 other places. Another learned potential climbed from 32 copies of the lowest tops. A second search began from a low pose of Co(tmeda)Cl2* that DFT had relaxed. DFT tried 6 of the lowest paths, and a lower one may exist. Moves between sites and conformers are taken to be faster than the step. One calculator jumped between all these structures, which is the likely cause of any warning on its trajectory's energy.", "known_errors": ["Against 15 barriers of small molecules on Ru, Rh, Ir and NiAl, derived from measurements (three are those of functionals that match molecular beams, one of them RPBE), the mean absolute error was 0.41 eV (46% of the mean size) in rev-vdW-DF2, 0.50 (55%) in r²SCAN+rVV10, 0.35 (39%) in optB88-vdW and 0.16 (18%) in RPBE. On average rev-vdW-DF2 put the 7 from the gas 0.56 eV (77%) too low, the 5 splittings on the surface 0.29 eV (31%) too low and the 3 recombinations 0.28 eV (22%) too high. In rev-vdW-DF2, 29 differences between them of over 0.2 eV (0.87 on average) were 58% off, and 86% had the right sign. So rev-vdW-DF2 missed our pass mark (0.2 eV and 25%, with differences under 50% off and 85% right in sign). RPBE met it. Trends between faces are barely tested. No measured case had a halogen, a precursor or a large ligand, or was on Mo or a silicide.", "In all 26 whole reactions that were checked against tabulated enthalpies (of metal halides, carbonyls and RuO₄), all four methods put the way from the gaseous precursor to the film too far uphill, by a mean 1.6 to 1.9 eV a molecule (47% to 57% of the mean size). Their spread doesn't show this error, and how it's shared among the steps is unknown.", "A random 162 steps were searched again on PET-MAD alone, about three times as hard and from another seed. In rev-vdW-DF2 its top was over 0.1 eV lower (about 14% of a typical barrier) in 24, and that much higher in 11. Only 10 of the lower ones were converged saddles that lead to the products, and those were at most 0.5 eV lower.", "As a test of the program alone, VASP made r²SCAN+rVV10 single points on the same structures for 1099 steps of smaller fragments without spin. Its barriers differed from our DFT code's by a mean 0.004 eV (0.6% of their mean size), and by at most 0.03."], "outcome": "The top is a saddle that was converged on DFT's forces, with a negative curvature along its mode. DFT relaxations from its two sides gave the structures before and after it. Those could stop at 0.05 eV/Å, so either may be a shelf and no true minimum.", "top_above_the_reactants_eV": {"rev-vdW-DF2": 1.27, "r²SCAN+rVV10": 1.2, "optB88-vdW": 1.31, "RPBE": 1.08, "range": "0.23 eV, 19% of their mean size (0.11 eV without RPBE)"}, "top_above_the_free_molecule_eV": {"rev-vdW-DF2": -1.09, "r²SCAN+rVV10": -1.1, "optB88-vdW": -1.04, "RPBE": 0.78, "range": "1.88 eV, 188% of their mean size (0.06 eV without RPBE)", "signs": "differ, but only by RPBE's"}, "reaction_energy_eV": {"rev-vdW-DF2": 0.0, "r²SCAN+rVV10": 0.46, "optB88-vdW": 0.2, "RPBE": 0.35, "range": "0.46 eV, 182% of their mean size (0.46 eV without RPBE)", "signs": "too near zero to tell"}, "rates": {"about": "By transition-state theory, at kT/h over the highest in free energy of the top and the two sides, with no tunnelling, diffusion or count of equivalent paths. Where two fragments meet, a constant is per site, and is to be multiplied by both coverages. The adsorbate's atoms vibrate harmonically on a rigid slab, with imaginary modes and those under 50 cm⁻¹ raised to that, which understates the entropy of what is loosely bound.", "°C": [200, 300, 400], "forward": {"rev-vdW-DF2_zero_point_change_to_the_top_eV": -0.19, "rev-vdW-DF2_prefactor_over_the_top_at_300_°C_per_s": "1.8e+13", "log10_rate_constant_per_s": {"rev-vdW-DF2": [1.7, 3.8, 5.3], "r²SCAN+rVV10": [2.4, 4.4, 5.8], "optB88-vdW": [1.2, 3.4, 4.9], "RPBE": [3.7, 5.4, 6.7], "range": [2.5, 2.0, 1.8], "range_without_RPBE": [1.2, 1.0, 0.9]}}, "backward": {"rev-vdW-DF2_zero_point_change_to_the_top_eV": -0.06, "rev-vdW-DF2_prefactor_over_the_top_at_300_°C_per_s": "1.0e+14", "log10_rate_constant_per_s": {"rev-vdW-DF2": [1.1, 3.4, 5.1], "r²SCAN+rVV10": [6.7, 8.0, 9.0], "optB88-vdW": [2.8, 4.8, 6.2], "RPBE": [6.7, 8.1, 9.0], "range": [5.6, 4.7, 3.9], "range_without_RPBE": [5.6, 4.6, 3.9]}}, "from_the_gas": {"about": "Of an ideal gas that is trapped at every collision, and then either leaves or takes this step, on 15 sites a nm².", "collisions_per_site_and_s_at_10_Pa": [5100.0, 4700.0, 4300.0], "log10_chance_per_collision": {"rev-vdW-DF2": [0.0, 0.0, 0.0], "r²SCAN+rVV10": [0.0, 0.0, 0.0], "optB88-vdW": [0.0, 0.0, 0.0], "RPBE": [-13.2, -11.8, -10.8], "range": [13.2, 11.8, 10.8], "range_without_RPBE": [0.0, 0.0, 0.0]}}}, "in_rev-vdW-DF2": {"apart": {"Co(tmeda)Cl2*": "Co to 1 Co and 2 Si; N to 1 Si; Cl to 1 Si (×2)", "Co(CH3N(CH2)CH2CH2N(CH3)CH3)Cl2*": "Co to 3 Co and 4 Si; C to 1 Si; N to 1 Si; Cl to 1 Si (×2)", "H*": "H to 1 Co and 1 Si"}, "along_the_path": {"before": {"eV_against_the_top_on_the_structures_mesh": -1.29, "parting_C2–H5_Å": 1.1, "bonded": "Co to 1 Co and 2 Si; N to 1 Si; Cl to 1 Si (×2)"}, "top": {"eV_against_the_top_on_the_structures_mesh": 0.0, "parting_C2–H5_Å": 1.69, "bonded": "Co to 1 Co and 2 Si; H to 1 Co and 1 Si; Cl to 1 Si (×2)"}, "after": {"eV_against_the_top_on_the_structures_mesh": -0.62, "parting_C2–H5_Å": 2.59, "bonded": "Co to 1 Co and 2 Si; C to 1 Si; H to 1 Co and 1 Si; Cl to 1 Si (×2)"}}, "at_the_top": {"bonds_to_the_slab_Å": {"Co1–Si(s)": [2.37, 2.76], "Co1–Co(s)": [2.39], "H5–Co(s)": [1.67], "H5–Si(s)": [1.89], "Cl26–Si(s)": [2.28], "Cl27–Si(s)": [2.32]}, "own_bonds_Å": {"C2–N6": 1.33, "N6–C7": 1.46, "N6–C11": 1.46, "C11–C14": 1.54, "Co1–N17": 2.17, "C14–N17": 1.49, "N17–C18": 1.48, "N17–C22": 1.49, "Co1–Cl26": 2.4, "Co1–Cl27": 2.44}, "bader_charge_e": -0.54, "bader_charges_e": {"Co1": 0.51, "C2": 0.5, "N6": -1.11, "C7": 0.32, "C11": 0.33, "C14": 0.28, "N17": -0.93, "C18": 0.29, "C22": 0.29, "Cl26": -0.68, "Cl27": -0.68}, "work_function_eV": {"clean": 5.15, "with_it": 3.54}, "d_band_centre_of_the_bonded_atoms_when_clean_eV": -1.25, "moment_of_the_cell_μB": 2.17, "largest_move_of_a_slab_atom_Å": 0.13, "wavenumbers_cm-1": "246i 45 48 58 81 87 97 119 125 135 142 154 158 165 181 197 211 215 224 233 272 289 291 328 359 404 445 465 499 508 566 780 819 844 865 901 968 1002 1012 1047 1053 1081 1086 1104 1139 1157 1202 1216 1248 1278 1304 1332 1374 1389 1399 1402 1414 1415 1423 1432 1437 1440 1448 1452 1464 1529 2874 2887 2895 2930 2932 2950 2987 3000 3012 3017 3038 3043 3051 3056 3140", "structure_Å": "Co1 0.00 0.00 1.64; C2 3.95 1.84 2.50; H3 3.15 2.55 2.68; H4 4.91 2.20 2.11; H5 3.35 1.62 0.94; N6 3.96 0.73 3.24; C7 5.11 -0.17 3.27; H8 4.90 -1.11 2.74; H9 5.97 0.31 2.78; H10 5.36 -0.40 4.33; C11 2.76 0.31 3.96; H12 2.02 1.10 3.80; H13 3.00 0.27 5.03; C14 2.20 -1.04 3.48; H15 2.52 -1.84 4.18; H16 2.59 -1.29 2.48; N17 0.71 -1.07 3.38; C18 0.09 -0.55 4.62; H19 0.24 0.53 4.72; H20 0.51 -1.07 5.51; H21 -0.99 -0.74 4.58; C22 0.31 -2.50 3.25; H23 -0.76 -2.56 3.04; H24 0.86 -2.97 2.43; H25 0.54 -3.04 4.19; Cl26 -2.30 0.00 2.31; Cl27 0.39 2.29 2.39; Co(s) -0.39 0.31 -0.69; Si(s) 0.70 -1.59 0.04; Si(s) 0.66 2.18 0.08; Co(s) 2.88 2.15 -0.56; Si(s) 4.01 0.20 -0.11; Si(s) -2.57 0.27 0.07"}}, "notes": ["Whatever has over nine atoms other than H is in a wider cell than the rest. Each energy is taken against its own cell's clean slab."], "run_times": ["a search for a fragment's poses with the learned potential PET-MAD (171 atoms): 2,163 s on 16 vCPUs (Intel Xeon).", "a search for a step's saddles with the learned potential PET-MAD, 2 runs (171 atoms): 2,713 to 3,642 s each on 16 vCPUs (AMD EPYC, Intel Xeon).", "rev-vdW-DF2 search for a saddle and its ends in our DFT code, with the learned potential PET-MAD choosing the steps, 2 runs (171 atoms): 4,054 to 9,188 s each on 16 vCPUs (AMD EPYC).", "rev-vdW-DF2 relaxation of a slab in our DFT code (144 atoms): 66 s on 16 vCPUs (AMD EPYC).", "rev-vdW-DF2 single point on a slab in our DFT code, with a search for lower electronic states, 2 runs (144 atoms): 41 to 635 s each on 16 vCPUs (AMD EPYC).", "r²SCAN+rVV10 single point on a slab in our DFT code, with a search for lower electronic states (144 atoms): 256 s on 16 vCPUs (AMD EPYC).", "optB88-vdW single point on a slab in our DFT code, with a search for lower electronic states (144 atoms): 76 s on 16 vCPUs (AMD EPYC).", "RPBE single point on a slab in our DFT code, with a search for lower electronic states (144 atoms): 65 s on 16 vCPUs (AMD EPYC).", "searches for saddles and their ends with a learned potential, and not DFT (171 atoms): 29 s on one shared H100.", "rev-vdW-DF2 single point on a slab in our DFT code, with a search for lower electronic states (171 atoms): 532 s on 32 vCPUs (Intel Xeon).", "r²SCAN+rVV10 single point on a slab in our DFT code, with a search for lower electronic states (171 atoms): 602 s on 32 vCPUs (AMD EPYC).", "optB88-vdW single point on a slab in our DFT code, with a search for lower electronic states (171 atoms): 493 s on 32 vCPUs (Intel Xeon).", "RPBE single point on a slab in our DFT code, with a search for lower electronic states (171 atoms): 375 s on 32 vCPUs (Intel Xeon).", "rev-vdW-DF2 force constants of an adsorbate by finite differences in our DFT code, 5 runs (171 atoms): 1,706 to 2,659 s each on 16 vCPUs (AMD EPYC, Intel Xeon)."]}